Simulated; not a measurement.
{"formula": "C4H11N2O6P", "space_group": "P2_1", "property": "effective masses", "method": {"name": "r²SCAN+rVV10 without spin–orbit coupling or phonons, as the bare bands' conductivity masses, averaged over each edge's carriers at 300 K", "program": "The DFT code and BoltzTraP2 26.3.1"}, "notes": ["A carrier's mass is the harmonic mean over directions.", "The distance to the next band is the least at one k-point, among the states within 0.1 eV of the edge.", "A density-of-states mass gives the effective density of states at 300 K, and can lie under the conductivity mass where a band isn't parabolic.", "Values are capped at 50 mₑ. A heavier mass is only rough, and the interpolation's noise can make it far too light.", "Coordinates of k are in the reciprocal axes of the conventional cell.", "The remaining notes are on the crystal's structure and ground state.", "In a crystal of molecules, the gap in r²SCAN+rVV10 was typically 35 to 45% narrower than by G₀W₀ in our tests."], "values": {"electron_mass_mₑ": 4.9, "electron_masses_by_direction_mₑ": {"along b": 1.9, "at 5° from the normal to the ab plane": 12, "at 5° from a": "over 50"}, "electron_density_of_states_mass_mₑ": 5.1, "effective_density_of_conduction_states_at_300_K_per_cm3": 2.9e+20, "conduction_bottom_at": "Γ", "distance_to_the_next_conduction_band_eV": 0.07, "hole_mass_mₑ": 7.9, "hole_masses_by_direction_mₑ": {"along b": 5.7, "along a": 6.8, "along c": 18}, "hole_density_of_states_mass_mₑ": 5.3, "effective_density_of_valence_states_at_300_K_per_cm3": 3e+20, "valence_top_at": "zone-boundary point k = (0, 0, 0.5)", "distance_to_the_next_valence_band_eV": 0.02}, "structure": {"cell": {"a": 8.915, "b": 4.891, "c": 10.003, "beta": 91.61}, "sites": [["C", "2a", 0.0134, -0.0153, 0.1651], ["C", "2a", 0.1225, 0.6049, 0.6394], ["C", "2a", 0.1554, 0.1485, 0.1892], ["C", "2a", 0.2215, 0.5, 0.531], ["H", "2a", 0.0434, 0.7973, 0.1128], ["H", "2a", 0.0625, 0.6008, 0.9009], ["H", "2a", 0.0855, 0.2109, 0.6975], ["H", "2a", 0.1533, 0.4028, 0.4523], ["H", "2a", 0.246, 0.8575, 0.4152], ["H", "2a", 0.2848, 0.4105, 0.1023], ["H", "2a", 0.299, 0.3471, 0.5726], ["H", "2a", 0.3239, 0.1739, 0.8578], ["H", "2a", 0.3618, 0.8389, 0.5497], ["H", "2a", 0.3927, 0.6456, 0.4126], ["H", "2a", 0.4082, 0.6546, 0.9425], ["P", "2a", 0.4409, 1.0071, 0.815], ["O", "2a", 0.1005, 0.8515, 0.6569], ["O", "2a", 0.184, 0.3073, 0.0878], ["O", "2a", 0.2348, 0.1302, 0.2903], ["O", "2a", 0.3898, 0.705, 0.8464], ["O", "2a", 0.4203, 0.582, 0.1011], ["O", "2a", 0.4533, 0.0347, 0.6657], ["N", "2a", 0.0604, 0.4107, 0.7141], ["N", "2a", 0.3092, 0.724, 0.4735]], "relaxed_in": "r²SCAN+rVV10", "starting_structure": "a measured one from the Crystallography Open Database"}, "ground_state": {"method": "r²SCAN+rVV10", "program": "dft", "energy_above_hull_meV_per_atom": 155, "magnetic_order": "none"}, "notes_on_the_results": {"notes": ["Electrons, whose edge lies at Γ: 1.95 mₑ along b, 12.0 at 5° from the normal to the ab plane and 83 at 5° from a, with a harmonic mean of 4.94. Their density-of-states mass, with all bands and valleys, is 5.09 mₑ. At the edge's own wavevector, the next band lies 0.14 eV higher. Among the states within 0.1 eV of the edge, that vertical distance falls to about 0.07 eV.", "The remaining notes are on the crystal's structure and ground state.", "Its volume ends 5% smaller than in the measured structure from which it began. The calculation leaves out thermal and zero-point expansion."], "on_the_method": {"known_error": "We have no test on crystals of molecules or on bands as narrow as its electrons' and holes', whose masses depend strongly on the functional, and whose real carriers often hop as small polarons."}}, "run_times": {"this_property": ["r²SCAN+rVV10 single point with band energies, 4 runs (48 atoms, 24 k-points): from 18 s (bands at 42 k-points) to 52 s (bands at 320 k-points) on 16 vCPUs (AMD EPYC), summing to 2.6 min.", "BoltzTraP2, band interpolation and Boltzmann transport (48 atoms, 9 bands, 259 irreducible k-points): 4 s on 4 vCPUs (AMD EPYC).", "Together these used 42 vCPU-minutes."]}}